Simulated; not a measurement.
{"formula": "Ba2AlNbO6", "space_group": "Fm-3m", "property": "point defect", "of": {"defect": "interstitial H"}, "method": {"name": "r²SCAN supercell at one k-point, searched from several starting structures in PBEsol, relaxed in VASP, given its energies by single points in our DFT code, corrected for its size, and set against HSE06's band edges", "program": "VASP 6.6.1 for the supercells' structures, with our DFT code for their energies, our DFT code for the band edges and the permittivity, and pydefect 0.10.1 for the correction", "known_error": "This sort of defect wasn't checked systematically, but donors' levels deeper than 0.1 eV were 0.4 eV from measured ones on average, and anion vacancies' 0.6 eV; formation energies were 0.5 eV off for Schottky and Frenkel pairs, nearly all in halides, and a like calculation of neutral oxygen vacancies was 0.8 eV off. All those tests but the oxygen vacancies' had VASP's energies for the supercells, and not our DFT code's. The cells weren't relaxed again in our DFT code, which would usually change the energies only slightly. A capture's relaxation and emission peak are more sensitive to that."}, "notes": ["Charges from +1 to −1 were calculated, in a supercell of 60 atoms whose images lie 9.8 Å apart. There, at one mean-value k-point, away from Γ, VASP relaxed ten defect structures with PBEsol, and then, with r²SCAN, the best at each charge that the defect held. A relaxation stops, often at its first step in the second functional, once it is predicted to gain under 4 meV more in the first or 8 meV in the second, and that gain is counted. One that runs out of steps may have up to 50 meV left. The size correction (after Kumagai and Oba) uses a static permittivity of 28.", "Only its likeliest places were calculated, so a lower one may have been missed. Only the nearest neighbours are listed, so longer bonds may be left out. In such a compound of Nb, HSE06's gap may be too wide as well as too narrow, and the levels' depths err with it. The edges' error also passes into the formation energies of charged states, and of those with a shallow or localised carrier.", "The remaining notes are on the crystal's structure and ground state.", "In a wide-gap oxide of Ti, V, Nb, Ta, Mo or W, the gap in r²SCAN is typically 0 to 15% below the measured edge of absorption, by our tests."], "values": {"host_band_gap_eV": 4.49, "stable_charges": [1, 0], "further_charges_may_be_stable": true, "transition_levels": [{"charges": "+1/0", "above_valence_band_eV": 3.75, "below_conduction_band_eV": 0.73, "kind": "electron localised at the defect"}], "formation_energy_with_fermi_level_at_valence_band_top_eV": {"+1": -1.34, "0": 2.41, "-1": 7.4}, "formation_energy_with_fermi_level_in_mid_gap_eV": 0.9, "growth_for_these_energies": {"favours_the_defect": "most", "chemical_potentials_from_elements_at_0_K_eV": {"H": -0.71}, "in_equilibrium_with": ["H₂ gas at 1000 K and 1 bar"]}, "unpaired_electrons": {"+1": 0, "0": 1}, "capture_of_a_carrier": {"charge_before": 0, "captures": "hole", "zero_phonon_line_eV": 3.75, "relaxation_energy_eV": 0.91, "mean_phonon_energy_meV": 78, "huang_rhys_factor": 11.6, "classical_barrier_to_nonradiative_capture_eV": 2.22, "emission_peak_if_radiative_eV": 2.84, "emission_width_at_300_K_eV": 0.66}}, "structure": {"cell": {"a": 7.976}, "sites": [["Ba", "8c", 0.25, 0.25, 0.25], ["Al", "4a", 0, 0, 0], ["Nb", "4b", 0.5, 0.5, 0.5], ["O", "24e", 0.2476, 0, 0]], "relaxed_in": "r²SCAN", "starting_structure": "a calculated one from the Alexandria database"}, "ground_state": {"method": "r²SCAN", "program": "our DFT code", "energy_above_hull_meV_per_atom": 10, "magnetic_order": "none"}, "notes_on_the_results": {"notes": ["Aligned by the mean electrostatic potential, HSE06's valence-band top lies 0.78 eV below r²SCAN's, and its conduction-band bottom 0.31 eV above r²SCAN's, whose gap is 3.40 eV with the supercell's settings. Unless it is said below, a deep level stays put while those edges move, so its depth changes by that edge's shift.", "The formation energies and levels are from single points in our DFT code with r²SCAN, at the same k-point, on the structures that VASP relaxed: the perfect cell's and the defect's at charges of +1, 0 and −1, and also as the trapped electron distorts it. The elements' energies are our DFT code's too, as the chemical potentials are. The structures, the spins, the orbitals that decide which states count and the relaxation that follows a capture are VASP's. So are r²SCAN's own gap and band edges above, and the energy by which the perfect crystal traps a carrier, which therefore compares only roughly with the energies here.", "At the level (+1/0) the electron is localised on a single Nb (one with 6 O neighbours). Its energy is taken from the orbital that it fills, in the distorted cell with that orbital empty, since r²SCAN would spread it out, and moves with the conduction-band bottom from r²SCAN to HSE06. It isn't known whether the defect can turn negative, since no starting structure put a second electron into the first one's distortion.", "At a charge of +1, it has 1 O at 0.99 Å. At a charge of 0 the defect has the localised electron. 76% of its orbital is on one Nb, with 12% in all on two O nearby. The Nb's 6 bonds to O, of 1.92 to 2.25 Å, change by between −0.02 and +0.12 Å.", "At a charge of −1 it or the atoms near it can rearrange, but the best such structure that was found misses being stable by 0.51 eV where it comes nearest: it has 1 Nb at 1.58 Å, 1 O at 1.90 Å and 1 Ba at 2.03 Å.", "At a charge of 0 the defect can capture a hole from the valence-band top, which frees 3.75 eV. The atoms then move, by 1.5 amu^½ Å in mass-weighted distance, and give 0.91 eV to phonons, so the emission peaks at 2.84 eV. Of that relaxation, 0.36 eV is the correction for the cell's size, mostly for the ions' polarisation beyond it. The motion and its forces are only those within the cell. By the forces that set off that motion, the phonons' mean energy is 78 meV, and so the Huang–Rhys factor is 12. That makes the band 0.63 eV wide at half its height in the cold, and 0.66 eV at 300 K. The two states' parabolas cross 2.2 eV up, which is the classical barrier to capture without light. Any error in HSE06's gap passes into these energies. Stiff modes rule the phonons' mean energy, so the Huang–Rhys factor is a lower bound. The hole is taken from its band's edge, though by this method it first traps itself in this crystal, by 0.30 eV, which would lower the zero-phonon line by as much. In our tests in GaN, this method's emission peaks were 0.15 to 0.9 eV too low.", "By this method an electron also traps itself in the perfect crystal, by 0.45 eV, so no more than the rest of its depth binds it to the defect.", "H₂ is taken as no richer than at 1000 K and 1 bar, and all else is at 0 K. Steam and hydrogen's other gaseous compounds are counted only as solids at 0 K, so in a crystal that hydrogen reduces easily the true formation energy is higher. With the Fermi level less than 1.34 eV above the valence-band top its energy is below zero, so it would form until it had pushed the Fermi level back."]}, "run_times": {"this_property": ["Our DFT code, r²SCAN single point (10 atoms, 4×4×4 k-mesh): 4 s on 4 vCPUs (AMD EPYC).", "Our DFT code, HSE06 single point (10 atoms, 4×4×4 k-mesh): 10 s on 16 vCPUs (AMD EPYC).", "Our DFT code, r²SCAN single point with band energies (10 atoms, 5×5×5 k-mesh, bands at 4 k-points): 6 s on 4 vCPUs (AMD EPYC).", "Our DFT code, r²SCAN DFPT Γ-point phonons, permittivity and Born charges with their ground state (10 atoms, 4×4×4 k-mesh, further k-points of its own for the field's response): 22 s on 4 vCPUs (AMD EPYC).", "pydefect, finite-size charge corrections, 18 runs: 2 to 4 s each on 4 vCPUs, summing to 42 s.", "Our DFT code, r²SCAN single point, 5 runs (1 k-point): from 17 s (61 atoms, charged cell) to 45 s (61 atoms, spin-polarised) on 4 vCPUs (Intel Xeon), summing to 2.1 min.", "Our DFT code, r²SCAN single point with band energies (10 atoms, 5×5×5 k-mesh, bands at 16 k-points): 9 s on 4 vCPUs (Intel Xeon).", "Its runs, timed or not, include those on the perfect crystal, and any on an element, but not those behind its hull of competing phases."]}}